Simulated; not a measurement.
{"material": "amorphous Si₂₆As₂₂Ge₈Se₄₄", "family": "infrared chalcogenide glasses", "design": {"base": "Se", "second": "Si", "second_percent": 26, "third": "Ge", "third_percent": 8, "fourth": "As", "fourth_percent": 22}, "nominal_atomic_percent": {"As": 22.0, "Ge": 8.0, "Se": 44.0, "Si": 26.0}, "method": "One cell of this glass, which learned potentials quenched from the melt and DFT then relaxed. One cell's values scatter about the glass's. The melts were cooled under a load, which was chosen to bring six trial glasses near their measured densities. So fast a quench leaves more disorder than a real glass has, and the composition may really crystallise or unmix. VASP then calculated the cells in r²SCAN+rVV10 at one k-point, without spin. A cell counts as relaxed if no force is over 0.15 eV/Å. A learned potential proposes how the ions follow a strain or a field, and directions in which it slides are pinned. That can leave one cell's modulus a fifth too high. The moduli are Voigt's averages, an upper bound. Neighbours are counted within 0.4 Å of the sum of their covalent radii but not across four-membered rings, and their means are over the atoms. The mean bond length averages each kind of bond's median. The formation energy is from the elements' crystals and molecules, whose runs had their own cutoff and k-meshes, with no correction. The electrons' responses are plain r²SCAN's. The spectrum is of independent electrons on a finer mesh, with the empty bands raised by HSE06's shift. Tauc's line is fitted where α is 100,000 to 400,000 per cm. The index is at 1550 nm, from that spectrum alone. The index leaves out the defects' absorption, below the Tauc gap or under 0.25 eV in r²SCAN. A nearly gapless cell's index can be a fifth from the others'.", "check_against_measurements": {"summary": "Against measurements on chalcogenide films and glasses, this method's mean error, and its root-mean-square error in a change, were: density 3% low and 4% (32 cases, and 1 with no value); Young's modulus 14% low and 20% (32 cases); index 7% high and 11% (18 cases); dielectric constant κ 4% high and 24% (8 cases, and 2 with no value); Tauc gap 22% low and 29% (27 cases). Over amorphous materials of all sorts, they were 1% high and 2% for 50 bond lengths, and 1% high and 13% for 53 coordination numbers. Between like materials the Tauc gap did no better than predicting no change. There were too few cases to judge dielectric constant κ. No formation energy or thermal conductivity was compared.", "properties": {"density": {"bar": "met", "least_change_taken_as_resolved": "10%"}, "Young's modulus": {"bar": "missed, with an error in a change of 20%, against a bar of 13% and 44% for predicting no change", "least_change_taken_as_resolved": "22%"}, "refractive index": {"bar": "missed, with an error in a change of 11%, against a bar of 3.5% and 22% for predicting no change", "least_change_taken_as_resolved": "13%"}, "mean bond length": {"bar": "missed, with an error in a change of 2.7% among films, against a bar of 2% and 22% for predicting no change", "least_change_taken_as_resolved": "4%"}, "mean coordination number": {"bar": "missed, with an error in a change of 13% (15% among films), against a bar of 10% and 69% for predicting no change", "least_change_taken_as_resolved": "17%"}}, "failed": {"Tauc gap, between like materials": "an error in a change of 29%, against a bar of 9% and 24% for predicting no change"}}, "atoms_in_the_cell": {"As": 22, "Ge": 8, "Se": 44, "Si": 26}, "density_g_per_cm3": 3.793, "youngs_modulus_gpa": 20.332, "mean_coordination": 2.88, "mean_bond_length_angstrom": 2.373, "formation_energy_ev_per_atom": -0.19, "bulk_modulus_gpa": 15.573, "shear_modulus_gpa": 7.927, "failures": [], "structure_from_the_learned_potential": {"cubic_cell_side_angstrom": 14.013, "positions_angstrom": {"As": [[0.893, 4.399, 10.202], [0.88, 10.18, 6.112], [8.457, 5.591, 9.636], [5.288, 2.765, 8.656], [3.6, 12.383, 0.703], [3.794, 10.341, 13.344], [12.325, 3.055, 12.508], [3.588, 7.094, 1.725], [4.428, 3.005, 11.031], [10.77, 4.656, 9.163], [2.261, 2.062, 7.827], [13.523, 1.281, 11.182], [7.667, 3.234, 9.353], [12.783, 1.351, 8.855], [1.995, 0.284, 9.683], [1.367, 10.439, 12.573], [3.522, 0.55, 13.391], [1.176, 7.104, 0.966], [13.671, 6.956, 4.835], [5.937, 0.964, 13.904], [7.575, 10.678, 11.914], [7.351, 0.35, 11.953]], "Ge": [[3.121, 3.984, 6.201], [4.56, 2.212, 4.937], [13.743, 9.317, 4.123], [1.131, 9.259, 2.128], [12.603, 4.934, 10.897], [7.332, 8.522, 12.997], [10.318, 2.125, 9.058], [11.225, 8.901, 12.708]], "Se": [[2.446, 7.061, 7.494], [0.412, 10.99, 0.676], [7.674, 4.332, 3.301], [10.339, 2.813, 5.891], [10.255, 1.97, 11.82], [6.036, 6.906, 11.857], [2.834, 5.631, 3.621], [2.557, 7.29, 11.218], [11.729, 10.292, 3.402], [1.337, 3.542, 0.674], [9.352, 7.132, 13.281], [3.385, 9.16, 2.931], [7.63, 9.167, 7.967], [6.35, 7.68, 4.449], [13.508, 4.29, 6.518], [10.635, 9.367, 10.388], [1.08, 2.388, 3.926], [6.856, 1.76, 5.815], [10.297, 13.104, 9.781], [13.355, 7.688, 8.894], [2.812, 12.594, 8.18], [6.792, 9.189, 1.174], [9.141, 1.457, 1.038], [11.101, 11.939, 6.778], [10.762, 8.485, 6.828], [14.002, 13.609, 5.891], [13.729, 11.548, 9.384], [4.45, 9.866, 9.725], [3.726, 13.945, 4.928], [10.406, 13.996, 3.878], [12.004, 12.117, 12.594], [4.583, 2.56, 2.5], [6.678, 13.307, 3.073], [5.069, 10.584, 6.061], [10.131, 6.97, 3.521], [12.931, 7.013, 12.458], [8.493, 10.723, 4.607], [9.471, 11.779, 1.059], [11.833, 3.534, 2.548], [6.647, 12.814, 8.643], [13.01, 0.54, 1.228], [8.238, 5.521, 6.549], [7.646, 3.863, 13.199], [4.864, 4.855, 7.649]], "Si": [[11.239, 4.788, 6.751], [5.91, 10.686, 8.186], [8.143, 6.271, 4.394], [0.41, 7.976, 6.877], [7.414, 11.222, 0.233], [11.38, 6.792, 5.434], [2.148, 0.036, 6.555], [11.526, 0.035, 11.455], [13.827, 2.523, 2.041], [7.024, 9.432, 5.786], [5.913, 12.871, 0.937], [8.002, 5.709, 11.95], [8.183, 3.527, 5.385], [3.905, 0.681, 11.046], [8.81, 13.581, 2.296], [5.218, 11.058, 11.531], [11.665, 11.376, 10.415], [1.287, 6.596, 9.399], [1.073, 8.033, 12.789], [10.585, 10.232, 5.36], [2.564, 3.567, 2.635], [5.669, 13.238, 10.696], [13.37, 11.716, 7.084], [11.099, 1.398, 2.195], [0.169, 3.107, 8.332], [6.751, 2.616, 11.444]]}}, "structure_relaxed_by_dft": {"cubic_cell_side_angstrom": 14.122, "positions_angstrom": {"As": [[0.637, 4.438, 10.388], [0.833, 10.083, 6.096], [8.525, 5.473, 9.684], [5.331, 2.76, 8.831], [3.796, 12.406, 0.803], [3.976, 10.412, 13.492], [12.342, 3.013, 12.414], [3.739, 7.145, 1.751], [4.503, 2.974, 11.202], [10.805, 4.464, 9.189], [2.129, 2.115, 7.891], [13.601, 1.181, 11.294], [7.698, 3.163, 9.473], [12.886, 1.249, 8.931], [2.023, 0.342, 9.786], [1.565, 10.723, 12.792], [3.558, 0.462, 13.606], [1.38, 7.189, 0.83], [13.679, 6.851, 4.866], [5.974, 0.97, 14.085], [7.713, 10.748, 12.031], [7.401, 0.346, 12.16]], "Ge": [[3.106, 4.007, 6.404], [4.574, 2.284, 5.069], [13.811, 9.206, 4.095], [1.172, 9.241, 2.123], [12.403, 5.208, 11.086], [7.458, 8.553, 13.062], [10.39, 1.937, 8.991], [11.097, 9.494, 12.856]], "Se": [[2.321, 6.977, 7.584], [0.619, 11.18, 0.832], [7.429, 4.503, 3.377], [10.292, 2.904, 5.697], [10.289, 1.91, 11.683], [6.11, 6.966, 11.915], [2.902, 5.701, 3.593], [2.378, 7.558, 11.171], [11.811, 10.239, 3.381], [1.469, 3.551, 0.661], [9.422, 7.15, 13.229], [3.411, 9.176, 3.009], [7.766, 9.415, 8.04], [6.365, 7.848, 4.596], [13.447, 4.167, 6.598], [10.763, 9.409, 10.402], [1.096, 2.498, 3.954], [6.867, 1.803, 5.864], [10.389, 13.07, 9.772], [13.292, 7.637, 8.877], [2.825, 12.751, 8.264], [6.972, 9.268, 1.155], [9.345, 1.47, 0.973], [11.233, 11.957, 6.732], [10.773, 8.501, 6.854], [0.021, 13.593, 5.842], [13.895, 11.557, 9.311], [4.571, 10.028, 9.837], [3.702, 0.009, 5.029], [10.605, 14.111, 3.819], [12.306, 12.097, 12.496], [4.607, 2.497, 2.604], [6.889, 13.44, 3.077], [5.201, 10.842, 6.151], [10.145, 6.924, 3.59], [13.029, 7.865, 13.056], [8.607, 10.81, 4.599], [9.663, 11.888, 1.011], [12.026, 3.562, 2.495], [6.7, 13.035, 8.79], [13.239, 0.552, 1.243], [8.198, 5.57, 6.613], [7.732, 3.89, 13.291], [4.768, 4.872, 7.963]], "Si": [[11.173, 4.747, 6.818], [6.015, 10.897, 8.296], [8.113, 6.373, 4.484], [0.314, 7.892, 6.907], [7.593, 11.303, 0.234], [11.389, 6.76, 5.508], [2.102, 0.055, 6.623], [11.575, 14.075, 11.423], [14.03, 2.557, 2.017], [7.113, 9.619, 5.862], [6.101, 12.96, 0.958], [8.059, 5.721, 11.999], [8.125, 3.611, 5.376], [3.932, 0.656, 11.22], [9.008, 13.707, 2.245], [5.352, 11.183, 11.666], [11.829, 11.367, 10.308], [1.103, 6.577, 9.506], [1.102, 8.382, 12.905], [10.676, 10.226, 5.352], [2.631, 3.609, 2.664], [5.743, 13.376, 10.86], [13.5, 11.697, 7.029], [11.301, 1.425, 2.141], [0.015, 3.153, 8.507], [6.833, 2.602, 11.597]]}}, "run_times": ["melt and quench on a learned NEP in LAMMPS, and an anneal on PET-MAD-S 1.6, 6 runs (100 atoms): 1,468 to 1,532 s each on 4 vCPUs (AMD EPYC).", "r²SCAN+rVV10 relaxation in VASP, 6 runs (100 atoms): 403 to 1,152 s each on 16 vCPUs (AMD EPYC, Intel Xeon).", "r²SCAN response to a field in VASP, 4 runs (100 atoms): 1,192 to 3,865 s each on 16 vCPUs (AMD EPYC, Intel Xeon).", "r²SCAN+rVV10 force constants in VASP, 4 runs (100 atoms): 339 to 771 s each on 16 vCPUs (AMD EPYC, Intel Xeon).", "r²SCAN+rVV10 elastic constants in VASP, 6 runs (100 atoms): 586 to 2,527 s each on 16 vCPUs (AMD EPYC, Intel Xeon).", "HSE06 levels in VASP, 4 runs (100 atoms): 161 to 243 s each on 16 vCPUs (AMD EPYC).", "r²SCAN optical spectrum in VASP, 4 runs (100 atoms): 735 to 947 s each on 16 vCPUs (AMD EPYC)."]}